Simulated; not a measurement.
{"formula": "Li2Ac3Tl4", "space_group": "C2/m", "property": "electric field gradients and quadrupole couplings", "method": {"name": "r²SCAN", "program": "dft", "known_error": "In our tests on 74 crystals, none a known magnet or with a U, 83 quadrupole couplings lay typically 10% from the measured ones, but small ones can be far off, and in four salts with nearly degenerate d orbitals Fe's Mössbauer splittings were mostly 1.6 to 3 times too large."}, "notes": ["The gradients are for atoms at rest. Vzz is the tensor's principal value of largest size. A coupling is the size of eQVzz/h, for the isotope's tabulated quadrupole moment Q (Stone, IAEA, INDC(NDS)-0833, 2021). A site's number counts its element's sites in the structure's order.", "Spin–orbit coupling is left out, which can move the gradients at and beside Tl. In our tests it moved some heavy elements' by next to nothing, and Bi's in Bi₂Se₃ by over half.", "The gradients are those of the magnetic state, whose order, uneven filling of the orbitals or slight distortion can give a site a gradient or an asymmetry that the structure's symmetry forbids. Where it makes a site's atoms differ, the largest is given. An NQR line leaves out the hyperfine field of that order, which would split it."], "caution": "Some of these results are doubtful; see the notes after them.", "structure": {"cell": {"a": 11.885, "b": 5.091, "c": 9.84, "beta": 113.24}, "sites": [["Li", "4i", 0.3916, 0, 0.72], ["Ac", "2a", 0, 0, 0], ["Ac", "4i", 0.3354, 0, 0.3428], ["Tl", "4i", 0.0487, 0, 0.371], ["Tl", "4i", 0.2644, 0, 0.914]], "relaxed_in": "r²SCAN", "starting_structure": "a calculated one from the Open Quantum Materials Database"}, "values": {"sites": {"Li": {"Vzz_1e21_V_per_m2": 0.21, "asymmetry": 0.16, "Vzz_axis": "at 86° to its shortest bond (to Tl)", "isotope": "7Li", "quadrupole_coupling_size_MHz": 0.202, "highest_NQR_line_MHz": 0.101}, "Ac1": {"Vzz_1e21_V_per_m2": -12.9, "asymmetry": 0.87}, "Ac2": {"Vzz_1e21_V_per_m2": -4.69, "asymmetry": 0.09}, "Tl1": {"Vzz_1e21_V_per_m2": -34.1, "asymmetry": 0.65}, "Tl2": {"Vzz_1e21_V_per_m2": 16.6, "asymmetry": 0.86}}}, "ground_state": {"method": "r²SCAN", "program": "dft", "energy_above_hull_meV_per_atom": 7, "magnetic_order": "ferromagnetic", "kind_of_order_is_decided_in_this_method": false}, "notes_on_the_results": {"notes": ["At Ac1, Ac2, Tl1 and Tl2, a coarser mesh of k-points may change the gradient by up to a quarter, or by 0.04 × 10²¹ V/m² where it is small.", "We haven't compared a gradient at Ac1, Ac2, Tl1 and Tl2 with measurement, so the known error doesn't cover it.", "Where the asymmetry is near 1, Vzz's sign and axis say little.", "The remaining notes are on the crystal's structure and ground state.", "The magnetic order is undecided, since the lowest states are too close to rank with confidence. DFT often gives a metal weak moments that the real one lacks, so this one's may not be real."]}, "run_times": {"this_property": ["r²SCAN single point with electric field gradients, 2 runs (9 atoms, spin-polarised): 3.0 min (800 k-points) and 6.0 min (1,536 k-points) on 16 vCPUs (Intel Xeon)."]}}